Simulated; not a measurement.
{"formula": "CsCeCuS3", "space_group": "Cmcm", "property": "quasiparticle band gap", "method": {"name": "G₀W₀ from r²SCAN with the DFT code's correction for the incomplete basis, without phonons or spin–orbit coupling, but for the values that name the coupling", "program": "The DFT code, with the basis correction from", "known_error": "In our tests on 2 compounds of Ce, G₀W₀ from r²SCAN with the basis correction and the self-energy's diagonal alone was 0.5 eV (382%) wider than the one measured band gap, of 0.13 eV. It lay 0.07 eV below one measured optical gap (2%), which an exciton can lower. Spin–orbit coupling was included in those tests."}, "notes": ["For the gap with spin–orbit coupling, each band edge is moved as the coupling moves it in r²SCAN.", "Excitons absorb light below this gap: by some tens of meV in a covalent semiconductor, by up to several tenths of an eV in an oxide, and by 1 to 4 eV where molecular ions or separate groups, such as NO₂⁻ or VO₄³⁻, hold them.", "Coordinates of k are in the reciprocal axes of the conventional cell.", "The remaining notes are on the crystal's structure and ground state.", "r²SCAN leaves the 4f electron of trivalent Ce at the Fermi level, which can make an insulator a metal. A partly filled 4f shell has several states in r²SCAN, and a calculation can end in one that is up to 0.1 eV per atom above the lowest."], "caution": "The crystal's structure or ground state is in some doubt; see the notes after the results.", "values": {"band_gap_eV": 1.77, "gap_type": "indirect, but nearly direct", "valence_top_at": "near k = (0, 1, 0.25)", "conduction_bottom_at": "zone-boundary point k = (0, 1, 0)", "least_direct_gap_eV": 1.79, "least_direct_gap_at": "zone-boundary point k = (0, 1, 0)", "numerical_error_eV": 0.25, "quasiparticle_weight_at_valence_top": null, "quasiparticle_weight_at_conduction_bottom": 0.5, "gap_between_the_same_states_in_r²SCAN_eV": null, "gap_between_the_same_states_with_bare_exchange_eV": null, "band_gap_with_spin_orbit_eV": 1.66, "conduction_bottom_with_spin_orbit_at": "zone-boundary point k = (0.5, 0.5, 0)", "least_direct_gap_with_spin_orbit_eV": 1.71}, "structure": {"cell": {"a": 4.023, "b": 15.088, "c": 10.41}, "sites": [["Cs", "4c", 0, 0.2606, 0.25], ["Ce", "4a", 0, 0, 0], ["Cu", "4c", 0, 0.5351, 0.25], ["S", "4c", 0, 0.9488, 0.25], ["S", "8f", 0, 0.3852, 0.5625]], "relaxed_in": "r²SCAN+rVV10", "starting_structure": "a calculated one from the Materials Project"}, "ground_state": {"method": "r²SCAN+rVV10", "program": "dft", "energy_above_hull_meV_per_atom": 0, "band_gap_eV": 0.85, "magnetic_order": "none"}, "notes_on_the_results": {"notes": ["G₀W₀ starts from r²SCAN without rVV10, whose gap on this structure is 0.85 eV.", "At their nearest, the two edges' k-points lie 0.15 Å⁻¹ apart.", "Other k-points, in another valley or along a flat band, lie so near an edge in energy that whether the gap is direct is too close to tell. Taken at face value, the valence band is 0.02 eV lower at Γ than at a point near k = (0, 1, 0.25), and the conduction band is 0.01 eV higher at Γ than at the zone-boundary point k = (0, 1, 0).", "On 48 k-points, with the screening and the empty bands cut off at 100 eV, G₀W₀'s gap is an unconverged 2.19 eV at the final edges' k-points. Extrapolating the mesh, from 24 and 48 points, changes that by −0.02 eV. The DFT code's own correction for the incomplete basis, taken from two further runs on that finer mesh, one without it and one with it and with the program's own choice of bands and screening cutoff, changes it by −0.40 eV. An edge lies between the mesh's points, where the correction is interpolated. The numerical error is about ±0.25 eV, mostly from the basis. The basis's share of that error isn't measured for this crystal, but is taken as 40% of the correction, and at least 0.25 eV.", "The correction brings another state to the valence top, which lies between the mesh's points, so its weight Z and the gaps between the same states aren't given.", "With a quasiparticle's weight this low, the one-step correction is unreliable.", "The compact d and f levels of Ce and Cu converge very slowly with the basis in GW, so where they form a band edge, the gap rests on the DFT code's correction for that basis, and may be off by a few tenths of an eV.", "An empty f level of Ce may form the conduction bottom.", "As is usual, this G₀W₀ takes only the self-energy's diagonal, and linearises the quasiparticle equation. The weights Z are from the runs without the basis correction.", "The DFT code gives the quasiparticle levels and their correction for the basis, and our own scripts extrapolate them in k-points and interpolate them onto a denser mesh of k-points.", "The remaining notes are on the crystal's structure and ground state.", "Its Ce comes out tetravalent, with no moment, which is doubtful in a compound without N, O, F or Cl: in our tests Ce was trivalent in all 30 such compounds that had a gap and a measured structure, though most of their formulas ask for that. So the real crystal, if it exists, may have moments on Ce, and then a narrower gap or none, whatever the method's usual error."]}, "run_times": {"this_property": ["G₀W₀@r²SCAN quasiparticle energies with their ground state, 2 runs (12 atoms, 775 bands, 100 eV screening cutoff): 75 s (24 k-points) and 2.1 min (48 k-points) on 16 vCPUs (AMD EPYC).", "r²SCAN+rVV10 single point with band energies (12 atoms, 80 k-points, bands at 11 k-points): 18 s on 4 vCPUs (AMD EPYC).", "G₀W₀@r²SCAN quasiparticle energies without the basis correction, with their ground state (12 atoms, 48 k-points, 775 bands, 100 eV screening cutoff): 68 s on 16 vCPUs (Intel Xeon).", "G₀W₀@r²SCAN quasiparticle energies with the basis correction, with their ground state (12 atoms, 48 k-points, 488 bands, 100 eV screening cutoff): 67 s on 16 vCPUs (Intel Xeon).", "r²SCAN single point, 2 runs (12 atoms): 32 s (48 k-points) and 58 s (120 k-points) on 4 vCPUs (AMD EPYC).", "r²SCAN single point with band energies (12 atoms, 80 k-points, bands at 99 k-points): 22 s on 16 vCPUs (AMD EPYC).", "r²SCAN single point with band energies (12 atoms, 80 k-points, bands at 4 k-points): 44 s on 4 vCPUs (AMD EPYC).", "r²SCAN+SOC single point with band energies (12 atoms, 81 k-points, with a search for the band edges over many further k-points): 21 s on 16 vCPUs (AMD EPYC).", "Together these used 1.9 vCPU-hours."]}}